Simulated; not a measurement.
{"title": "Electromigration: the electrons' wind on Ru as it jumps into a vacancy of Ru2Si", "method": "Plane-wave PAW DFT, at 570 eV with a Fermi–Dirac smearing of 0.1 eV and no spin–orbit coupling, in a cell of 96 sites at the cold lattice. r²SCAN relaxed this named jump's ends, from shaken starts, and its path, by a nudged elastic band of five images that also tried three routes to the side, and searched its start and top for lower electronic states. Other routes through the crystal weren't searched here. On a spline through that band, and with no further relaxation, 11 images gave self-consistent Hamiltonians on 5×5×5 k-points, which the program projected on s, p and d orbitals on 2×2×2. The highest energy is that of a parabola through the top three. The wind is from our own script, and not from that program. It sets each Hamiltonian into the infinite crystal, solves for the scattered waves at the Fermi level (broadened by 0.06 eV) to all orders, fills them as a current would with one relaxation time for all, and sums their work on the atom and its yielding neighbours. Between images it interpolates the Hamiltonians by a cubic, and takes more points of that wherever the force peaks. PBEsol, RPBE and LAK take the same path, scaled to each one's own volume of the crystal, and start from the same spin state. This is a jump in the bulk, whereas atoms in a thin line mostly move along its boundaries and faces. LAK's energies aren't given.", "our tests": "From cells of 64 sites to ones of 108 or 125, r²SCAN's K changed by 1 to 11% for the own atoms of Al, Cu and Mo, by 9 µΩ·cm (over half of a value near zero) for Rh's, and by 40% for Ni in NiAl. From about 100 sites to twice as many, it changed by 7% for that jump and by 4% for one of Al in CuAl2. Twice as many images changed it by 2% or less for Mn in Cu and Nb in Al3Nb, by 3 and 12 µΩ·cm (17% and nearly all, of values near zero) for Ir in IrAl and Rh in RhSi, and by 6 to 48% for Co in Cu, Rh, Ir, W and Co2Si, whose electronic state seems to switch on the way. A band of 11 images changed it by at most 5% in five crooked jumps, and twice the broadening raised Mo's by 11%. On unrelaxed jumps in PBEsol, a rough second route through the program's own linear response gave the force at the top within about 15% in Cu and Al and 35% in Mo. The single relaxation time is untested, and matters most where electrons and holes nearly cancel.", "lab check": "This method missed its lab check. Against 14 firmly measured effective charges times resistivities, nearly all in noble or simple metals, the main method had the wrong sign in 1 (sodium, whose cold cell distorted), and erred by a factor of 1.7 on average, with a wrong sign counted as tenfold. Against 14 less certain ones it had the wrong sign in 4, and the factor was 3.3. In transition metals its sign was wrong in 3 of 4. Most measurements include the direct force, and laboratories differ severalfold. We found none for Ru, Mo, Rh, Ir, W or a compound.", "host": {"formula": "Ru2Si", "structure": "space group Pnma", "space group": "Pnma (62)", "a, b and c in r²SCAN, Å": [5.267, 4.006, 7.392]}, "jump": {"sites": "from the Ru site 4c (number 1) to another", "length, Å": 2.69, "in units of a, b and c": [-0.5, 0.0, -0.08], "its path, in r²SCAN": "With its copies this jump leads only along chains."}, "result": {"about": "K is the current's work over the whole jump, divided by the jump's length, the charge e and the current density. It's negative where the atom is pushed along the electrons' flow, towards the anode, and K over the metal's resistivity is the wind's part of this jump's effective charge Z*. The field's direct force isn't in it. An element's measured Z* combines all the jumps that carry it through the crystal, and a solute's also has the flow of vacancies around it.", "the wind's coefficient K, in µΩ·cm, for a current along the jump": {"r²SCAN": 386, "PBEsol": 371, "RPBE": 374, "LAK": 402}, "K with the Fermi level 0.05 eV lower and higher, in r²SCAN": [366, 390], "direction": "As calculated, with the current along the jump, the wind pushes it against the electrons' flow in each method, and their range is 8% of their mean. K's real sign may be the opposite, since this method often had the wrong sign against the few, uncertain measurements in transition metals.", "the size of its mean force at 10 MA/cm², in r²SCAN, eV/µm": 0.39, "the highest energy over the start, with no current, eV": {"r²SCAN": 1.99, "PBEsol": 2.07, "RPBE": 1.84}, "rates": {"about": "The common logarithm of (kT/h) exp(−E/kT), per second, for this jump once the vacancy is there, with the highest energy as E. The prefactor is assumed, so it may be a power of ten or two off. In our tests, larger cells changed such barriers by up to 7%, or by up to about 2.5 powers of ten at 105 °C.", "105 °C": {"r²SCAN": -13.6, "PBEsol": -14.7, "RPBE": -11.6}, "400 °C": {"r²SCAN": -1.8, "PBEsol": -2.4, "RPBE": -0.6}}}, "along the path, in r²SCAN": {"the atom's progress along the jump at each image, Å": [0.05, 0.22, 0.45, 0.76, 1.05, 1.34, 1.63, 1.92, 2.19, 2.42, 2.61], "energy at each image, eV": [0.0, 0.18, 0.72, 1.44, 1.89, 1.98, 1.73, 1.2, 0.64, 0.19, 0.0], "K in each stretch between images, µΩ·cm": [459, 381, 276, 265, 387, 571, 514, 366, 460, 417], "its nearest atoms in r²SCAN, Å": {"at the start": ["2 Si at 2.45", "1 Si at 2.51", "1 Ru at 2.70", "2 Ru at 2.71", "1 Ru at 2.73", "1 Ru at 2.75", "2 Ru at 2.86", "2 Si at 2.89"], "at the top": ["2 Ru at 2.46", "1 Ru at 2.48", "2 Si at 2.48", "1 Si at 2.63"]}, "the whole defect's resistivity, µΩ·cm per at.%": {"by our script, with Ziman's formula, along the jump": {"at the start": 49.6, "at the middle image": 93.5}, "at the start, as a mean over directions": {"by that formula": 36.7, "by the program's own solver, in r²SCAN": 34.0}}}, "series": ["The electrons' wind on the host atoms in conductors for wiring"], "structures, in r²SCAN": {"crystal": {"primitive vectors, Å": [[0.0, -4.0064, 0.0], [-5.2671, 0.0, 0.0], [0.0, 0.0, -7.3918]], "atoms, Å": ["Si -1.0578 -3.0048 -4.4179", "Si -4.2093 -1.0016 -2.9739", "Si -3.6914 -3.0048 -6.6698", "Si -1.5757 -1.0016 -0.722", "Ru -5.1935 -1.0016 -5.2637", "Ru -0.0736 -3.0048 -2.128", "Ru -2.56 -1.0016 -5.8239", "Ru -2.7072 -3.0048 -1.5679", "Ru -3.512 -3.0048 -4.1815", "Ru -1.7552 -1.0016 -3.2103", "Ru -0.8784 -3.0048 -6.9062", "Ru -4.3887 -1.0016 -0.4856"], "supercell, in primitive vectors": [[-2, 0, -1], [2, 0, -1], [0, -2, 1]]}, "the jump's two sites, Å": [[-5.1935, -1.0016, -5.2637], [-7.8271, -1.0016, -5.8239]], "the atom and its nearest at the start, from its first site": ["Ru -0.051 0 -0.018", "Si -1.128 -2.01 0.886", "Si -1.127 2.01 0.887", "Si 0.953 0 2.287", "Ru 2.598 0 -0.537", "Ru -0.969 1.988 -1.606", "Ru -0.969 -1.989 -1.607", "Ru 0.809 0 -2.614", "Ru -1.817 0 2.09", "Ru 1.657 2.007 1.091", "Ru 1.657 -2.008 1.091", "Si 1.508 -1.997 -1.406", "Si 1.508 1.997 -1.407", "Si -1.62 0 -2.877", "Ru -0.152 -2.015 3.156", "Ru -0.152 2.015 3.157", "Ru -0.007 -4.014 0.021", "Ru -0.006 4.015 0.021", "Ru 3.412 0.001 2.07", "Ru -3.573 2.014 1.066", "Ru -3.574 -2.014 1.067"], "the atom and its nearest at the top, from its first site": ["Ru -1.233 0 -0.27", "Ru -0.926 -2.052 -1.587", "Ru -0.925 2.052 -1.588", "Si -1.077 -2.133 0.988", "Si -1.077 2.133 0.987", "Ru -1.807 0 2.145", "Si -1.61 0 -2.877", "Ru 0.81 -0.001 -2.546", "Ru -3.503 -1.973 1.024", "Ru -3.503 1.972 1.024", "Si -3.838 -1.956 -1.371", "Si -3.838 1.958 -1.371", "Si 1.051 -0.001 2.416", "Si 1.571 2.015 -1.441", "Si 1.572 -2.016 -1.441", "Ru 1.597 -1.956 1.053", "Ru 1.597 1.955 1.053", "Ru 2.629 0 -0.528", "Si -4.259 0 2.251", "Ru -5.21 0 -0.059", "Ru -4.539 0 -2.645"]}, "run_times": ["r²SCAN relaxation of the perfect crystal (12 atoms): 53 s on 8 vCPUs (AMD EPYC).", "r²SCAN relaxations and nudged elastic band in the DFT code (95 atoms): 6,811 s on 16 vCPUs (Intel Xeon 6975P-C).", "r²SCAN single points along a jump, with their models in local orbitals, in the DFT code (95 atoms): 2,796 s on 32 vCPUs (Intel Xeon).", "PBEsol stresses of the perfect crystal, for its volume, in the DFT code (12 atoms): 91 s on 8 vCPUs (AMD EPYC).", "PBEsol single points along a jump, with their models in local orbitals, in the DFT code (95 atoms): 1,960 s on 32 vCPUs (AMD EPYC).", "RPBE stresses of the perfect crystal, for its volume, in the DFT code (12 atoms): 91 s on 8 vCPUs (AMD EPYC).", "RPBE single points along a jump, with their models in local orbitals, in the DFT code (95 atoms): 3,919 s on 32 vCPUs (AMD EPYC 9755).", "LAK stresses of the perfect crystal, for its volume, in the DFT code (12 atoms): 105 s on 8 vCPUs (AMD EPYC).", "LAK single points along a jump, with their models in local orbitals, in the DFT code (95 atoms): 6,154 s on 32 vCPUs (Intel Xeon).", "r²SCAN residual resistivity in the DFT code (95 atoms): 303 s on 16 vCPUs (AMD EPYC)."]}